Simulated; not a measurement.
{"material": "amorphous Ti₀.₉Hf₀.₁O₂ on monolayer MoS₂", "family": "amorphous insulators on monolayer channels", "design": {"channel": "MoS2", "host": "Ti", "guest": "Hf", "share": 0.1, "nitrogen": 0}, "what": "one periodic stack of amorphous Ti₀.₉Hf₀.₁O₂ and monolayer MoS₂, with two interfaces", "formula": "Hf4Mo12Ti34H8O80S24", "method": "A stack is periodic, with one perfect trigonal prismatic sheet of 12 formula units between the two faces of a film of the insulator. The film was melted and quenched alone by the learned potential PET-MAD, with every mass set to 25 u, and four hydrogens on each face, which extra anions balance (two H₂O in an oxide). Restraints kept it within 21 Å, the anions apart, and each hydrogen on an anion near its face. That potential, with D3's dispersion, laid the sheet on the film and set the stack's height. Then r²SCAN+rVV10 relaxed its atoms for up to about eight steps at Γ, and r²SCAN at one other k-point lined up the sheet and the film's middle by the potentials at their atoms. The insulator's edges are medians over 6 cells of the glass alone, which PET-MAD quenched and r²SCAN relaxed. They are from PBE0 with 1/ε∞ of exact exchange, in one snapshot of PET-MAD's zero-point and 300 K vibrations. The sheet is cut from the 2H crystal, as r²SCAN+rVV10 relaxes that. Its edges are the free sheet's in HSE06, each moved as spin–orbit coupling moves r²SCAN's. The code is our DFT code, but for the crystal, the spin–orbit shifts and the glass's ε∞, which are VASP's.", "check_against_measurements": {"summary": "This method failed its check, against 20 barriers for holes by photoemission on MoS₂ and WS₂ of one or more layers. A change of insulator was 1.31 eV off (root mean square), where 0.5 was allowed and predicting no change gives 1.28. The values were 1.0 eV off, and the worst, one each of TiO₂ and ZnO, 2.5 eV. Three changes of channel on silica were 0.95 eV off, against 0.57. Six conduction edges by internal photoemission were from 0.4 eV too low to 1.4 eV too high. These figures are from before hydrogen was tethered to the anions in the melt. The channel's gap, which the barrier for electrons subtracts, is unchecked, as are the density, the permittivity and the bonds.", "properties": {}}, "caveats": ["The barriers rest on the dipoles of the film's faces, which the potential and the assumed amount of hydrogen set, and the standard errors leave that out. The potential feels no long-range field, and nothing keeps a film unpolarised. So a stack's barriers are for the film's middle, between faces whose own can differ by 2 eV. An insulator that is grown on a sheet may meet it quite differently, and its screening of the sheet's gap isn't included.", "A stack has a gap if r²SCAN gives it over 0.3 eV at its one k-point. The others are averaged in, and the mean is unsound if they are the majority.", "By our own rule, a cell is partly crystallised if its cations' strongest Bragg peak is over half a perfect crystal's. Glassy ones have 0.15 to 0.4 of it, and some lie between.", "The hybrid's gaps of these glasses can miss those of real films by about 2 eV either way. Silica's is 9.9 eV against a measured 8.9 (Afanas'ev and Stesmans, 2000).", "The quick quench leaves defects in some films, such as molecules of water, or silicon with under four anions."], "against_photoemission": "This very pair wasn't compared. In the check's TiO₂ on monolayer MoS₂, the barrier for holes is within 0.1 eV of one group's measured value. In the check's TiO₂ on multilayer MoS₂, the barrier for holes is 2.49 eV above one group's measured value. Those two groups' measurements conflict by about 2.5 eV, once the calculated change with thickness is allowed for. This design may miss by another amount.", "this_stack": {"electron_barrier_ev": 0.495, "hole_barrier_ev": 2.088, "r2scan_gap_at_one_k_point_ev": 1.808}, "mean_of_all_stacks": {"electron_barrier_ev": 0.544, "hole_barrier_ev": 2.038, "percent_with_a_gap": 100.0}, "partly_crystallised": false, "strongest_bragg_peak_of_the_cations": 0.185, "closest_pair_across_without_hydrogen": {"atoms": "S–O", "angstrom": 3.17}, "hydrogens_on_no_anion": 0, "oxygens_with_two_or_more_hydrogens": 1, "quench_ps": 15.0, "structure_from_learned_potential": {"lattice_angstrom": [[11.0, 0.0, 0.0], [-5.5, 9.526, 0.0], [0.0, 0.0, 25.69]], "sites_fractional": [["Mo", 0.1679, 0.6778, 0.0662], ["S", 0.8342, 0.3445, 0.0058], ["S", 0.8358, 0.346, 0.1269], ["Mo", 0.334, 0.0104, 0.0661], ["S", 0.0018, 0.6779, 0.0057], ["S", 0.0015, 0.678, 0.1266], ["Mo", 0.1684, 0.1772, 0.0658], ["S", 0.8344, 0.8442, 0.006], ["S", 0.835, 0.8441, 0.127], ["Mo", 0.334, 0.5111, 0.0662], ["S", 0.0007, 0.1775, 0.0058], ["S", 0.0014, 0.1797, 0.1252], ["Mo", 0.5003, 0.8442, 0.0667], ["S", 0.1684, 0.5121, 0.0054], ["S", 0.1678, 0.5117, 0.1266], ["Mo", 0.5011, 0.3439, 0.0662], ["S", 0.1679, 0.0102, 0.0055], ["S", 0.168, 0.0107, 0.1265], ["Mo", 0.6679, 0.6775, 0.0665], ["S", 0.3349, 0.3448, 0.0055], ["S", 0.3344, 0.3445, 0.1267], ["Mo", 0.8345, 0.0103, 0.0666], ["S", 0.5013, 0.6783, 0.0059], ["S", 0.5006, 0.6778, 0.1269], ["Mo", 0.6683, 0.1789, 0.067], ["S", 0.3349, 0.8443, 0.0058], ["S", 0.3337, 0.8447, 0.1269], ["Mo", 0.8354, 0.5113, 0.0661], ["S", 0.5015, 0.1774, 0.0059], ["S", 0.4997, 0.1773, 0.1267], ["Mo", 0.0015, 0.8442, 0.0662], ["S", 0.6682, 0.5111, 0.0058], ["S", 0.6686, 0.5105, 0.1266], ["Mo", 0.0015, 0.3463, 0.0657], ["S", 0.6687, 0.0123, 0.0074], ["S", 0.6679, 0.0114, 0.1273], ["O", 0.7424, 0.0153, 0.4634], ["Ti", 0.5614, 0.9277, 0.8292], ["O", 0.7744, 0.7081, 0.4572], ["Ti", 0.4558, 0.5596, 0.2845], ["O", 0.5663, 0.2715, 0.3387], ["Ti", 0.7893, 0.4714, 0.5281], ["O", 0.4063, 0.7669, 0.8131], ["O", 0.3766, 0.1716, 0.5161], ["O", 0.7331, 0.5159, 0.3922], ["O", 0.8025, 0.0622, 0.5742], ["Ti", 0.6366, 0.9696, 0.5269], ["O", 0.5848, 0.5793, 0.2366], ["O", 0.3788, 0.6002, 0.6281], ["O", 0.5883, 0.9264, 0.8987], ["O", 0.6385, 0.1929, 0.2396], ["O", 0.0733, 0.0704, 0.6868], ["Ti", 0.5004, 0.6291, 0.6952], ["Ti", 0.507, 0.6322, 0.5766], ["Ti", 0.1677, 0.0391, 0.5099], ["O", 0.6483, 0.3507, 0.4848], ["O", 0.7327, 0.7723, 0.363], ["O", 0.1632, 0.3149, 0.6533], ["O", 0.6018, 0.2897, 0.6354], ["Ti", 0.005, 0.1965, 0.6865], ["O", 0.7714, 0.2592, 0.4017], ["O", 0.1861, 0.7088, 0.5863], ["Ti", 0.4744, 0.3739, 0.5105], ["Ti", 0.9158, 0.2605, 0.5717], ["Ti", 0.8793, 0.1976, 0.43], ["Ti", 0.7876, 0.8882, 0.749], ["Ti", 0.8222, 0.7464, 0.527], ["Ti", 0.636, 0.3039, 0.4046], ["O", 0.0061, 0.8414, 0.3873], ["O", 0.1129, 0.5398, 0.7885], ["Ti", 0.7085, 0.8975, 0.3977], ["O", 0.3996, 0.9699, 0.301], ["Hf", 0.3573, 0.7803, 0.635], ["O", 0.0685, 0.1114, 0.2342], ["O", 0.7225, 0.958, 0.7977], ["O", 0.554, 0.3425, 0.7949], ["O", 0.0963, 0.3169, 0.855], ["O", 0.464, 0.8847, 0.4866], ["O", 0.2711, 0.3335, 0.5098], ["O", 0.6469, 0.7107, 0.7417], ["O", 0.2115, 0.8677, 0.7701], ["Ti", 0.3843, 0.7025, 0.4586], ["Ti", 0.7792, 0.343, 0.6586], ["Ti", 0.431, 0.8413, 0.3322], ["Ti", 0.7483, 0.8936, 0.6174], ["O", 0.4897, 0.1287, 0.4257], ["O", 0.6372, 0.7008, 0.639], ["O", 0.1086, 0.3791, 0.5689], ["O", 0.1383, 0.5019, 0.3154], ["O", 0.2876, 0.5267, 0.4261], ["O", 0.1771, 0.6802, 0.6829], ["Ti", 0.0018, 0.3604, 0.8052], ["O", 0.0152, 0.5954, 0.3867], ["O", 0.3965, 0.6166, 0.52], ["O", 0.9392, 0.6605, 0.5711], ["Ti", 0.4278, 0.1521, 0.6541], ["O", 0.4254, 0.7485, 0.7089], ["O", 0.0495, 0.3565, 0.4147], ["Ti", 0.149, 0.5465, 0.3816], ["Ti", 0.494, 0.1555, 0.2833], ["Ti", 0.2243, 0.2111, 0.2722], ["O", 0.498, 0.4561, 0.4499], ["O", 0.5434, 0.8541, 0.5924], ["O", 0.9286, 0.5911, 0.4817], ["Ti", 0.3892, 0.3106, 0.7669], ["Ti", 0.4409, 0.0505, 0.4877], ["Ti", 0.6607, 0.2584, 0.7896], ["O", 0.1737, 0.1295, 0.3356], ["O", 0.5964, 0.1053, 0.5333], ["O", 0.2223, 0.1701, 0.7921], ["O", 0.8997, 0.8794, 0.5982], ["O", 0.0683, 0.8458, 0.6712], ["Hf", 0.1454, 0.9961, 0.7476], ["O", 0.6075, 0.9476, 0.3574], ["O", 0.4371, 0.7155, 0.2881], ["O", 0.5482, 0.0796, 0.8092], ["O", 0.6852, 0.7937, 0.5411], ["O", 0.8938, 0.2554, 0.6474], ["O", 0.3666, 0.4408, 0.8247], ["O", 0.285, 0.3994, 0.2699], ["O", 0.4029, 0.9789, 0.648], ["O", 0.5564, 0.7368, 0.431], ["Hf", 0.2562, 0.721, 0.7591], ["O", 0.5006, 0.5238, 0.3466], ["O", 0.2904, 0.1719, 0.622], ["O", 0.947, 0.902, 0.772], ["O", 0.4375, 0.4318, 0.5791], ["O", 0.8293, 0.3667, 0.5755], ["O", 0.8283, 0.3269, 0.8246], ["Ti", 0.0385, 0.6846, 0.6402], ["O", 0.0048, 0.858, 0.5019], ["O", 0.8052, 0.9807, 0.6826], ["Ti", 0.0927, 0.9895, 0.6199], ["O", 0.3716, 0.1933, 0.2499], ["O", 0.3132, 0.7435, 0.3869], ["Ti", 0.1112, 0.7413, 0.5241], ["O", 0.8881, 0.5292, 0.6678], ["O", 0.9031, 0.0616, 0.3879], ["Ti", 0.6145, 0.6033, 0.4036], ["O", 0.1688, 0.9252, 0.5748], ["O", 0.4163, 0.4515, 0.7194], ["O", 0.1384, 0.0972, 0.4469], ["O", 0.0989, 0.1183, 0.5628], ["O", 0.3696, 0.1614, 0.7203], ["O", 0.2461, 0.9133, 0.4867], ["O", 0.7185, 0.2696, 0.7231], ["O", 0.9964, 0.2519, 0.7508], ["O", 0.9364, 0.2704, 0.4978], ["Ti", 0.0544, 0.0234, 0.3864], ["Ti", 0.9084, 0.6617, 0.4148], ["O", 0.1772, 0.6276, 0.4886], ["Ti", 0.238, 0.3038, 0.5896], ["O", 0.6765, 0.5473, 0.5433], ["Hf", 0.1573, 0.4227, 0.4889], ["H", 0.1813, 0.4557, 0.2962], ["H", 0.0398, 0.1327, 0.2015], ["H", 0.6487, 0.5439, 0.2384], ["H", 0.7274, 0.2045, 0.2503], ["H", 0.6778, 0.9922, 0.9135], ["H", 0.0904, 0.2267, 0.8504], ["H", 0.4096, 0.5412, 0.8205], ["H", 0.2712, 0.4056, 0.839]]}, "structure_after_r2scan": {"lattice_angstrom": [[11.0, 0.0, 0.0], [-5.5, 9.526, 0.0], [0.0, 0.0, 25.69]], "sites_fractional": [["Mo", 0.2324, 0.7532, 0.065], ["S", 0.8987, 0.4198, 0.0038], ["S", 0.8988, 0.42, 0.1256], ["Mo", 0.399, 0.0864, 0.0649], ["S", 0.066, 0.753, 0.0039], ["S", 0.0654, 0.7533, 0.1255], ["Mo", 0.2326, 0.2528, 0.0645], ["S", 0.8982, 0.9189, 0.0038], ["S", 0.8986, 0.9191, 0.1254], ["Mo", 0.3986, 0.5859, 0.0652], ["S", 0.0657, 0.2532, 0.0038], ["S", 0.0656, 0.2537, 0.1247], ["Mo", 0.5651, 0.9191, 0.0651], ["S", 0.2326, 0.5868, 0.0041], ["S", 0.2317, 0.5863, 0.1258], ["Mo", 0.5654, 0.4195, 0.0648], ["S", 0.2326, 0.0862, 0.0037], ["S", 0.2321, 0.0859, 0.1253], ["Mo", 0.7317, 0.7526, 0.0649], ["S", 0.3991, 0.42, 0.004], ["S", 0.3984, 0.4186, 0.1257], ["Mo", 0.8988, 0.0857, 0.0645], ["S", 0.5648, 0.752, 0.0045], ["S", 0.5652, 0.7527, 0.126], ["Mo", 0.7322, 0.2535, 0.0648], ["S", 0.3988, 0.9195, 0.0043], ["S", 0.3989, 0.9199, 0.126], ["Mo", 0.899, 0.5864, 0.0646], ["S", 0.5654, 0.2531, 0.004], ["S", 0.5655, 0.2533, 0.1256], ["Mo", 0.0654, 0.9196, 0.0645], ["S", 0.7319, 0.5863, 0.004], ["S", 0.7327, 0.5861, 0.1255], ["Mo", 0.0653, 0.4203, 0.0646], ["S", 0.7321, 0.0865, 0.0045], ["S", 0.7328, 0.0865, 0.1255], ["O", 0.7223, 0.9924, 0.4636], ["Ti", 0.5482, 0.9128, 0.8318], ["O", 0.7554, 0.687, 0.4568], ["Ti", 0.4354, 0.5408, 0.2832], ["O", 0.5469, 0.2477, 0.3391], ["Ti", 0.7694, 0.4495, 0.5287], ["O", 0.3939, 0.7526, 0.8145], ["O", 0.3573, 0.1485, 0.5155], ["O", 0.7141, 0.495, 0.392], ["O", 0.7848, 0.0404, 0.5741], ["Ti", 0.6178, 0.9465, 0.5279], ["O", 0.5666, 0.5672, 0.2356], ["O", 0.3638, 0.5784, 0.6282], ["O", 0.5763, 0.9168, 0.9011], ["O", 0.6082, 0.1479, 0.2407], ["O", 0.0557, 0.0477, 0.6869], ["Ti", 0.485, 0.608, 0.6956], ["Ti", 0.4921, 0.6079, 0.5765], ["Ti", 0.1489, 0.0175, 0.5096], ["O", 0.6312, 0.3289, 0.4853], ["O", 0.7126, 0.7497, 0.3628], ["O", 0.1459, 0.2929, 0.6538], ["O", 0.5836, 0.2692, 0.6336], ["Ti", 0.9866, 0.1742, 0.6872], ["O", 0.7547, 0.2402, 0.4026], ["O", 0.1681, 0.6863, 0.5876], ["Ti", 0.4524, 0.3511, 0.5098], ["Ti", 0.8986, 0.2391, 0.5721], ["Ti", 0.8598, 0.1746, 0.4304], ["Ti", 0.77, 0.8696, 0.7499], ["Ti", 0.8033, 0.7236, 0.5259], ["Ti", 0.6166, 0.2818, 0.4049], ["O", 0.9863, 0.8194, 0.387], ["O", 0.102, 0.5201, 0.789], ["Ti", 0.687, 0.8745, 0.3977], ["O", 0.37, 0.9458, 0.3049], ["Hf", 0.3397, 0.7564, 0.6358], ["O", 0.0538, 0.0999, 0.2305], ["O", 0.7079, 0.9435, 0.7979], ["O", 0.5398, 0.3247, 0.7945], ["O", 0.0753, 0.2987, 0.8577], ["O", 0.4456, 0.8602, 0.4875], ["O", 0.2528, 0.3099, 0.5096], ["O", 0.6307, 0.6915, 0.7424], ["O", 0.1958, 0.8473, 0.7697], ["Ti", 0.364, 0.6791, 0.4589], ["Ti", 0.7595, 0.3195, 0.6585], ["Ti", 0.4085, 0.8193, 0.3335], ["Ti", 0.7305, 0.8723, 0.6181], ["O", 0.4736, 0.105, 0.4264], ["O", 0.6214, 0.6792, 0.6392], ["O", 0.091, 0.3561, 0.5692], ["O", 0.1176, 0.4776, 0.3154], ["O", 0.2677, 0.5024, 0.4268], ["O", 0.1612, 0.6595, 0.684], ["Ti", 0.9868, 0.342, 0.8057], ["O", 0.997, 0.5716, 0.3887], ["O", 0.3817, 0.592, 0.5199], ["O", 0.9214, 0.6396, 0.572], ["Ti", 0.4114, 0.1299, 0.6542], ["O", 0.4095, 0.7269, 0.7092], ["O", 0.032, 0.3317, 0.415], ["Ti", 0.1291, 0.5212, 0.382], ["Ti", 0.4712, 0.1292, 0.2843], ["Ti", 0.2067, 0.1912, 0.2711], ["O", 0.4808, 0.4309, 0.4484], ["O", 0.5287, 0.834, 0.5935], ["O", 0.908, 0.5704, 0.4828], ["Ti", 0.3729, 0.2887, 0.7671], ["Ti", 0.4221, 0.0267, 0.4883], ["Ti", 0.6441, 0.2382, 0.7892], ["O", 0.1524, 0.1072, 0.3344], ["O", 0.5752, 0.0815, 0.5346], ["O", 0.2064, 0.1475, 0.7923], ["O", 0.8826, 0.8593, 0.5987], ["O", 0.0522, 0.8236, 0.6711], ["Hf", 0.1276, 0.9748, 0.7481], ["O", 0.5866, 0.9259, 0.3578], ["O", 0.4141, 0.6951, 0.2887], ["O", 0.5312, 0.0614, 0.8107], ["O", 0.6677, 0.7724, 0.5413], ["O", 0.876, 0.2336, 0.6477], ["O", 0.3443, 0.4123, 0.8256], ["O", 0.2668, 0.3795, 0.2683], ["O", 0.3852, 0.9559, 0.6484], ["O", 0.5362, 0.7123, 0.4309], ["Hf", 0.2442, 0.7031, 0.7602], ["O", 0.4776, 0.5017, 0.3455], ["O", 0.2718, 0.1473, 0.6218], ["O", 0.9295, 0.8817, 0.7723], ["O", 0.4186, 0.407, 0.5798], ["O", 0.813, 0.3459, 0.5756], ["O", 0.8132, 0.3104, 0.823], ["Ti", 0.0216, 0.6613, 0.6414], ["O", 0.9865, 0.8366, 0.5019], ["O", 0.7888, 0.9614, 0.683], ["Ti", 0.0749, 0.9667, 0.6201], ["O", 0.3531, 0.1716, 0.2499], ["O", 0.2933, 0.7186, 0.3884], ["Ti", 0.0922, 0.7201, 0.5256], ["O", 0.8694, 0.5048, 0.6688], ["O", 0.8822, 0.0376, 0.3882], ["Ti", 0.5932, 0.5805, 0.4017], ["O", 0.1508, 0.902, 0.5745], ["O", 0.3996, 0.4297, 0.7194], ["O", 0.1191, 0.0749, 0.4463], ["O", 0.0809, 0.0963, 0.5629], ["O", 0.3532, 0.1404, 0.72], ["O", 0.2269, 0.8899, 0.487], ["O", 0.6951, 0.2407, 0.722], ["O", 0.98, 0.2297, 0.7515], ["O", 0.9175, 0.2473, 0.4981], ["Ti", 0.0343, 0.0016, 0.3856], ["Ti", 0.8892, 0.6398, 0.4148], ["O", 0.1594, 0.6041, 0.4901], ["Ti", 0.2205, 0.2805, 0.5905], ["O", 0.6549, 0.5262, 0.5428], ["Hf", 0.1385, 0.3989, 0.4892], ["H", 0.1602, 0.4332, 0.2948], ["H", 0.0342, 0.1412, 0.2007], ["H", 0.6586, 0.5778, 0.2386], ["H", 0.6957, 0.1519, 0.2482], ["H", 0.6486, 0.9909, 0.9218], ["H", 0.0551, 0.2028, 0.8608], ["H", 0.3894, 0.5135, 0.8259], ["H", 0.2491, 0.3744, 0.8406]]}, "definitions": "The barrier for holes is the channel's valence edge less the insulator's, and that for electrons is the insulator's conduction edge less the channel's. By our own rule, the glass's valence edge passes over one filled level for every 20 anions, which in oxides usually puts it 0.2 to 0.7 eV under the highest, and with nitrogen can put it further. Its conduction edge passes over up to as many empty levels that are spread over fewer than ten atoms.", "run_times": ["r²SCAN and HSE06 on the channel in our DFT code, 2 runs (3 to 12 atoms): 8 to 30 s each on 16 vCPUs (AMD EPYC, Intel Xeon).", "melt, quench and vibrations of the glass with PET-MAD, 6 runs (102 atoms): 2,514 to 2,715 s each on 4 vCPUs (AMD EPYC).", "r²SCAN relaxation of the glass in our DFT code, 6 runs (102 atoms): 183 to 696 s each on 16 vCPUs (AMD EPYC, Intel Xeon).", "levels of the glass in our DFT code, once with HSE06 and twice with dielectric-dependent PBE0, 6 runs (102 atoms): 294 to 531 s each on 16 vCPUs (AMD EPYC, Intel Xeon).", "melt and quench of the film with PET-MAD, 16 runs (126 atoms): 794 to 2,657 s each on 4 vCPUs (AMD EPYC, Intel Xeon).", "relaxation of the sheet on the film with PET-MAD and D3, 16 runs (162 atoms): 258 to 628 s each on 4 vCPUs (AMD EPYC, Intel Xeon).", "r²SCAN+rVV10 relaxation of the stack in our DFT code, 16 runs (162 atoms): 73 to 143 s each on 16 vCPUs (AMD EPYC, Intel Xeon)."]}